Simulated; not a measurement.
{"material": "amorphous La₂Si₂O₇", "defect": "interstitial C", "method": "These results are calculated by density functional theory, in the hybrid HSE06 unless a key names another functional. The film is modelled by 6 periodic cells, with no surface, which were chosen from 8 for a low energy, a wide gap and few dangling bonds. First the learned potential PET-MAD-S 1.6 quenched them from the melt at about 70 K/ps, with springs to keep hot anions from pairing. r²SCAN then aged each by keeping whichever of over 100 local disturbances lowered it, and r²SCAN+rVV10 relaxed it to zero stress. Plain r²SCAN then relaxed its atoms once more. Each site is a random hollow of a cell. The film only relaxes about the defect, and isn't melted or annealed with it, so an impurity that was there during growth may be bonded otherwise. The search can move the defect by a bond or more, and to another place at each charge. Our plane-wave PAW DFT code relaxed each charge at fixed volume and spin, first in r²SCAN (500 eV) from distorted starts and from the neighbouring charges' structures, and then in HSE06 (450 eV) from the best of those, at Γ. Spin–orbit coupling and zero-point motion are left out. Charged cells have Kumagai and Oba's correction, and vertical levels that of Gake et al., both in our own code, with the film's dielectric constants from perturbation theory in r²SCAN, at Γ in one to three of its cells.", "known_error": "In our tests, mostly on vacancies, H and main-group guests in oxides and nitrides, a site's thermodynamic level in HSE06 moved by 0.05 eV in VASP at the same structures (root mean square), by 0.2 in a cell four times as large, and by 0.2 with 60% more starts, which moved a mean of six sites by 0.1. Most hardly moved, and a few by 1 eV or more. Those starts moved HSE06's vertical levels by 0.4 eV, and formation energies in both HSE06 and r²SCAN by 0.2, apart from two sites in Si₃N₄. Where we compared them, HSE06's gaps of such cells lay from about 1.5 eV under measured ones (SiO₂ and AlN) to about 1 over (Nb₂O₅), so whether a level near an edge is in a real film's gap isn't settled.", "check_against_measurements": "In HSE06, eleven vertical levels in amorphous oxides were 0.9 eV from measured absorption, photoemission and detrapping energies (root mean square), which misses our bar of 0.6, though an absorption also has the attraction that these leave out. The error in a change was 1.2 eV, against 2.1 for predicting none. HSE06's thermodynamic levels in two silicate glasses failed against redox potentials in melts: under 80% of pairs were in order, and changes were worse than predicting none. A melt compensates each charge and these cells don't, and the errors follow the defect's charge, by about 1 eV for each unit.", "definitions": "A level is the Fermi level at which two relaxed charges are equal in energy, whatever barrier lies between them. A vertical level keeps the atoms of its first charge, and has no attraction between electron and hole. Each method's edges are its own highest filled and lowest empty levels of the same cell with nothing added. They can be tail states, and they and the film's own traps can lie on the miscoordinated atoms that a fast quench leaves. U is the level at which a charge gains an electron less that at which it loses one. It is given only at sites where every carrier is on or beside the defect, and the spin on the C changes in both steps with no bond between anions made or broken, so its mean needn't be the difference of the mean levels. A carrier counts as spread if under about half of it lies in a sphere of 15 atoms' volume. So small a cell can't hold a shallow, hydrogen-like state. A state with no unpaired electron is spin-restricted. Each method has its own state of each charge, which is the lowest that it found, except that one with a spread carrier has to be 0.7 eV lower to count, and one with a carrier trapped elsewhere 0.5 eV. Charges that weren't tried can be lower, as the film itself can trap further carriers. A bond is any contact within 0.45 Å of the covalent radii's sum that no third atom bridges at over 80°. Formation energies have the Fermi level at the method's own valence edge, and exchange atoms with graphite. They leave out what the glass itself gained, where undoing the defect shows a gain. If the C held all the change, its formal valence would be the charge. An atom's spin or share is that in its Voronoi cell.", "charges_tried": ["+4", "+3", "+2", "+1", "0", "−1", "−2", "−3", "−4"], "site": "6 of 6", "place_angstrom": [2.38, 1.06, 7.0], "the_host_cells_atoms_by_number_of_bonds_in_r2scan": {"La": {"6": 3, "7": 9, "8": 8}, "O": {"2": 5, "3": 45, "4": 20}, "Si": {"4": 20}}, "structure_before_relaxing_made_from_the_r2scan_host": {"lattice_angstrom": [[11.977, -0.311, 0.285], [-0.309, 11.547, -0.32], [0.277, -0.315, 11.584]], "positions_angstrom": {"La1": [6.48, 7.74, 9.42], "La2": [6.66, 2.02, 5.07], "La3": [6.73, 9.96, 1.28], "La4": [5.47, 8.17, 4.59], "La5": [9.79, 0.38, -0.18], "La6": [0.75, 9.2, 0.28], "La7": [9.28, 1.43, 8.03], "La8": [9.36, 7.27, 3.29], "La9": [0.95, -0.21, 9.03], "La10": [10.35, 4.17, 1.32], "La11": [0.18, 10.12, 3.99], "La12": [3.38, 5.8, 7.99], "La13": [4.55, 1.27, 8.06], "La14": [1.19, 6.81, 2.99], "La15": [9.71, 8.81, 7.21], "La16": [10.14, 1.26, 3.69], "La17": [2.3, 3.26, 2.92], "La18": [10.43, 4.46, 5.61], "La19": [10.85, 5.68, 9.47], "La20": [4.13, 1.22, 0.53], "O21": [10.9, 0.72, 9.35], "O22": [4.3, 6.11, 5.93], "O23": [7.11, 6.42, 4.7], "O24": [6.88, 0.84, 7.22], "O25": [5.88, 3.31, 6.88], "O26": [1.76, 9.28, 9.64], "O27": [8.2, 0.31, 10.0], "O28": [4.76, 9.42, 2.6], "O29": [12.27, -0.19, 2.82], "O30": [6.24, 9.87, 10.7], "O31": [9.47, 3.77, 10.65], "O32": [1.03, 2.46, 6.84], "O33": [11.06, 7.54, 11.03], "O34": [10.6, 5.21, 3.43], "O35": [10.61, 9.65, 9.42], "O36": [6.36, 10.16, 8.28], "O37": [7.37, 7.7, 7.06], "O38": [9.0, 10.79, 2.36], "O39": [4.6, 4.47, 3.8], "O40": [3.07, 10.6, 7.9], "O41": [2.05, 1.42, 4.75], "O42": [12.03, 2.73, 4.66], "O43": [4.12, 8.09, 8.87], "O44": [1.0, 4.77, 1.53], "O45": [1.9, 1.77, 1.2], "O46": [6.54, 0.85, 1.4], "O47": [1.96, 8.95, 2.43], "O48": [4.11, 1.54, 3.18], "O49": [1.06, 5.03, 7.97], "O50": [8.48, 10.72, 6.93], "O51": [2.17, 5.01, 4.57], "O52": [11.52, 7.1, 7.72], "O53": [6.55, 3.22, 2.64], "O54": [7.26, 5.24, 10.86], "O55": [7.47, 9.0, 3.43], "O56": [11.27, 1.8, 1.48], "O57": [9.02, 2.71, 5.3], "O58": [3.42, 3.42, 8.47], "O59": [4.2, 3.59, 1.38], "O60": [4.5, 0.99, 5.71], "O61": [8.79, 9.69, -0.13], "O62": [8.8, 2.25, 1.72], "O63": [9.44, 6.7, 5.76], "O64": [9.03, 7.57, 9.39], "O65": [5.59, 0.6, 10.04], "O66": [7.43, 3.43, 8.99], "O67": [1.95, 6.67, 11.94], "O68": [12.51, -0.58, 11.76], "O69": [2.17, 8.09, 7.31], "O70": [0.2, 9.83, 6.65], "O71": [2.98, 1.52, 10.12], "O72": [0.68, 7.87, 5.06], "O73": [5.75, 5.52, 8.5], "O74": [10.85, 3.44, 7.93], "O75": [9.69, 9.52, 4.64], "O76": [3.6, 6.93, 3.56], "O77": [2.86, 10.77, 3.8], "O78": [0.92, 2.81, 9.33], "O79": [5.92, 5.64, 1.75], "O80": [5.99, 10.03, 5.71], "O81": [2.6, 4.29, 10.76], "O82": [3.07, 10.71, 0.98], "O83": [12.04, 4.78, 11.23], "O84": [7.89, 5.05, 6.98], "O85": [8.52, 6.01, 1.39], "O86": [11.41, 8.09, 2.69], "O87": [8.15, 0.09, 4.7], "O88": [11.52, 0.4, 5.7], "O89": [6.63, 7.78, 0.38], "O90": [7.19, 2.75, 11.6], "Si91": [0.62, 1.9, 5.38], "Si92": [2.9, 9.1, 8.48], "Si93": [7.22, 2.29, 1.43], "Si94": [6.64, 4.35, 7.83], "Si95": [7.87, 3.77, 10.53], "Si96": [0.68, 8.25, 6.63], "Si97": [6.78, -0.47, 9.98], "Si98": [7.84, 6.48, 6.12], "Si99": [3.25, 9.93, 2.38], "Si100": [8.46, 10.24, 3.81], "Si101": [5.3, 4.27, 2.32], "Si102": [7.05, 6.28, 0.76], "Si103": [0.5, 1.01, 1.19], "Si104": [1.53, 5.15, 11.66], "Si105": [9.93, 8.52, 10.4], "Si106": [0.46, 3.54, 7.94], "Si107": [3.66, 5.65, 4.53], "Si108": [6.85, 10.77, 6.81], "Si109": [3.55, 0.76, 4.46], "Si110": [2.51, 3.01, 9.75], "C111": [2.38, 1.06, 7.0]}}, "gap_in_hse06_ev": 5.77, "gap_in_r2scan_ev": 4.46, "levels": [{"charges": "+4/+3", "above_valence_edge_in_hse06_ev": 3.64, "below_conduction_edge_in_hse06_ev": 2.12, "above_valence_edge_in_r2scan_ev": 2.65}, {"charges": "+3/+2", "above_valence_edge_in_hse06_ev": 1.58, "below_conduction_edge_in_hse06_ev": 4.19, "above_valence_edge_in_r2scan_ev": 0.8}, {"charges": "+2/+1", "above_valence_edge_in_hse06_ev": 4.48, "below_conduction_edge_in_hse06_ev": 1.29, "above_valence_edge_in_r2scan_ev": 3.48}, {"charges": "+1/0", "above_valence_edge_in_hse06_ev": 3.18, "below_conduction_edge_in_hse06_ev": 2.59, "above_valence_edge_in_r2scan_ev": 2.5, "notes_on_hse06": ["Here neither charge is the lowest anywhere in the gap."]}, {"charges": "0/−1", "above_valence_edge_in_hse06_ev": 2.95, "below_conduction_edge_in_hse06_ev": 2.81, "above_valence_edge_in_r2scan_ev": 2.06}, {"charges": "−1/−2", "above_valence_edge_in_hse06_ev": 4.05, "below_conduction_edge_in_hse06_ev": 1.72, "above_valence_edge_in_r2scan_ev": 3.22}, {"charges": "−2/−3", "above_valence_edge_in_hse06_ev": 3.65, "below_conduction_edge_in_hse06_ev": 2.12, "above_valence_edge_in_r2scan_ev": 2.62, "notes_on_hse06": ["Here neither charge is the lowest anywhere in the gap."]}, {"charges": "−3/−4", "above_valence_edge_in_hse06_ev": 3.58, "below_conduction_edge_in_hse06_ev": 2.19, "above_valence_edge_in_r2scan_ev": 2.83}, {"charges": "+4/+2", "above_valence_edge_in_hse06_ev": 2.61, "below_conduction_edge_in_hse06_ev": 3.15, "above_valence_edge_in_r2scan_ev": 1.72}, {"charges": "+2/0", "above_valence_edge_in_hse06_ev": 3.83, "below_conduction_edge_in_hse06_ev": 1.94, "above_valence_edge_in_r2scan_ev": 2.99}, {"charges": "+1/−1", "above_valence_edge_in_hse06_ev": 3.07, "below_conduction_edge_in_hse06_ev": 2.7, "above_valence_edge_in_r2scan_ev": 2.28}, {"charges": "−1/−3", "above_valence_edge_in_hse06_ev": 3.85, "below_conduction_edge_in_hse06_ev": 1.92, "above_valence_edge_in_r2scan_ev": 2.92}, {"charges": "−2/−4", "above_valence_edge_in_hse06_ev": 3.61, "below_conduction_edge_in_hse06_ev": 2.15, "above_valence_edge_in_r2scan_ev": 2.72}, {"charges": "+2/−1", "above_valence_edge_in_hse06_ev": 3.54, "below_conduction_edge_in_hse06_ev": 2.23, "above_valence_edge_in_r2scan_ev": 2.68}, {"charges": "−1/−4", "above_valence_edge_in_hse06_ev": 3.76, "below_conduction_edge_in_hse06_ev": 2.01, "above_valence_edge_in_r2scan_ev": 2.89}], "vertical_levels": [{"from_charge": "+3", "to_charge": "+4", "above_valence_edge_in_hse06_ev": 0.85, "below_conduction_edge_in_hse06_ev": 4.92}, {"from_charge": "+3", "to_charge": "+2", "above_valence_edge_in_hse06_ev": 5.11, "below_conduction_edge_in_hse06_ev": 0.65}, {"from_charge": "+1", "to_charge": "+2", "above_valence_edge_in_hse06_ev": 2.83, "below_conduction_edge_in_hse06_ev": 2.94}, {"from_charge": "0", "to_charge": "+1", "above_valence_edge_in_hse06_ev": -0.23, "below_conduction_edge_in_hse06_ev": 5.99, "notes_on_hse06": ["Here it lies within the valence band."]}, {"from_charge": "0", "to_charge": "−1", "above_valence_edge_in_hse06_ev": 4.39, "below_conduction_edge_in_hse06_ev": 1.38}, {"from_charge": "−1", "to_charge": "0", "above_valence_edge_in_hse06_ev": 1.55, "below_conduction_edge_in_hse06_ev": 4.21}, {"from_charge": "−1", "to_charge": "−2", "above_valence_edge_in_hse06_ev": 5.32, "below_conduction_edge_in_hse06_ev": 0.45}, {"from_charge": "−2", "to_charge": "−1", "above_valence_edge_in_hse06_ev": 2.67, "below_conduction_edge_in_hse06_ev": 3.1}, {"from_charge": "−3", "to_charge": "−2", "above_valence_edge_in_hse06_ev": 1.7, "below_conduction_edge_in_hse06_ev": 4.07}, {"from_charge": "−3", "to_charge": "−4", "above_valence_edge_in_hse06_ev": 5.02, "below_conduction_edge_in_hse06_ev": 0.75}, {"from_charge": "−4", "to_charge": "−3", "above_valence_edge_in_hse06_ev": 2.27, "below_conduction_edge_in_hse06_ev": 3.49}], "u_by_charge_in_hse06_ev": {"+3": -2.06, "+2": 2.89, "+1": -1.3, "0": -0.23, "−1": 1.09, "−2": -0.4, "−3": -0.07}, "states_in_hse06": [{"charge": "+4", "unpaired_electrons": 0, "lowest_of_the_charges_tried_at_fermi_levels": "below 2.61 eV", "formation_energy_in_r2scan_ev": -4.99, "correction_included_in_hse06_ev": 1.72, "bonds_of_the_added_C": "O at 1.21, O at 1.32, O at 1.32 Å", "unpaired_electrons_tried_in_either_method": [0, 2], "starts": {"HSE06": 1, "r²SCAN": 18}, "largest_force_ev_per_angstrom": 0.023, "relaxed_positions_of_atoms_that_moved_over_0.15_angstrom": {"La2": [6.74, 1.34, 4.6], "La3": [6.95, 10.1, 1.18], "La4": [5.75, 8.2, 4.15], "La5": [9.83, 0.65, -0.58], "La6": [0.88, 9.28, 0.04], "La7": [9.28, 1.5, 7.58], "La8": [9.54, 6.98, 3.54], "La9": [0.83, -0.26, 8.7], "La11": [0.04, 10.22, 4.01], "La12": [3.12, 6.04, 8.81], "La13": [4.5, 0.85, 7.74], "La14": [1.46, 7.01, 2.99], "La15": [9.64, 8.69, 7.28], "La16": [10.29, 1.4, 3.72], "La17": [2.18, 3.2, 2.82], "La18": [11.55, 4.85, 5.81], "La19": [10.63, 5.71, 9.66], "La20": [4.28, 1.31, 0.37], "O21": [10.9, 0.71, 8.98], "O22": [4.14, 5.06, 6.28], "O23": [7.29, 6.55, 4.73], "O24": [6.83, 0.72, 6.93], "O25": [5.16, 3.46, 7.46], "O26": [1.73, 9.44, 9.47], "O27": [8.18, 0.47, 9.72], "O28": [4.93, 9.63, 2.37], "O29": [12.81, 0.8, 2.69], "O30": [6.5, 9.98, 10.6], "O32": [1.06, 2.05, 7.13], "O34": [10.89, 5.05, 3.52], "O36": [6.35, 10.15, 8.13], "O37": [7.55, 7.44, 7.28], "O38": [10.24, 10.65, 2.93], "O39": [4.48, 4.54, 3.76], "O40": [2.98, 10.49, 7.56], "O41": [1.96, 0.8, 5.06], "O42": [12.3, 2.63, 4.94], "O43": [4.11, 8.24, 8.92], "O44": [1.39, 5.21, 1.43], "O45": [1.77, 2.34, 0.31], "O46": [6.44, 0.94, 1.6], "O47": [2.55, 8.54, 1.68], "O48": [3.71, 1.48, 3.1], "O49": [1.49, 4.62, 7.87], "O51": [2.05, 5.03, 4.47], "O52": [11.57, 6.85, 7.85], "O55": [8.04, 8.84, 2.93], "O56": [11.17, 2.01, 1.13], "O57": [8.81, 2.12, 5.29], "O58": [3.6, 2.9, 6.05], "O60": [4.61, 0.42, 5.32], "O61": [9.02, 9.99, -0.04], "O63": [9.5, 6.21, 6.0], "O64": [9.02, 7.68, 9.61], "O65": [5.54, 0.51, 9.87], "O66": [7.19, 3.51, 9.08], "O67": [2.03, 6.71, 10.88], "O68": [12.55, -0.46, 11.67], "O69": [2.15, 7.93, 7.37], "O70": [0.14, 9.58, 6.56], "O71": [3.25, 1.79, 9.63], "O72": [0.59, 7.41, 5.2], "O73": [5.51, 5.67, 8.79], "O74": [11.04, 3.5, 7.92], "O75": [9.67, 9.14, 4.86], "O76": [3.74, 7.02, 4.47], "O77": [2.66, 10.51, 3.36], "O78": [0.76, 2.67, 9.58], "O79": [5.86, 5.76, 1.85], "O80": [6.35, 9.84, 5.49], "O81": [2.56, 4.25, 10.59], "O82": [3.09, 10.84, 0.71], "O84": [7.29, 4.86, 6.86], "O86": [11.74, 8.12, 2.83], "O87": [8.26, -0.24, 3.91], "O88": [11.39, 0.38, 5.79], "Si91": [0.69, 1.67, 5.58], "Si94": [6.34, 4.51, 8.11], "Si96": [0.66, 8.03, 6.69], "Si97": [6.84, -0.42, 9.79], "Si98": [7.87, 6.26, 6.21], "Si99": [3.39, 9.88, 1.98], "Si100": [8.93, 10.0, 3.66], "Si103": [0.5, 1.36, 0.86], "Si104": [1.56, 5.28, 11.46], "Si105": [9.99, 8.67, 10.49], "Si106": [0.55, 3.32, 8.08], "Si107": [3.56, 5.48, 4.73], "Si108": [6.96, 10.67, 6.68], "Si109": [3.39, 0.45, 4.29], "Si110": [2.18, 2.68, 10.37], "C111": [4.26, 3.77, 6.55]}}, {"charge": "+3", "unpaired_electrons": 1, "carriers": "on or beside the defect", "formation_energy_in_r2scan_ev": -2.34, "correction_included_in_hse06_ev": 0.96, "bonds_of_the_added_C": "O at 1.26, O at 1.41, O at 1.41 Å", "atoms_with_most_spin": [{"atom": "C111", "spin": 0.51}, {"atom": "O58", "spin": 0.2, "from_the_added_atom_angstrom": 1.3, "bonds": "C at 1.26, La at 2.57 Å"}], "unpaired_electrons_tried_in_either_method": [1], "starts": {"HSE06": 1, "r²SCAN": 30}, "largest_force_ev_per_angstrom": 0.019, "relaxed_positions_of_atoms_that_moved_over_0.15_angstrom": {"La2": [6.73, 1.5, 4.68], "La3": [6.92, 10.1, 1.18], "La4": [5.74, 8.16, 4.16], "La5": [9.84, 0.57, -0.58], "La6": [0.94, 9.23, -0.01], "La7": [9.23, 1.49, 7.61], "La8": [9.57, 7.05, 3.5], "La9": [0.88, -0.25, 8.7], "La11": [0.03, 10.29, 3.93], "La12": [3.17, 5.93, 8.65], "La13": [4.46, 0.96, 7.71], "La14": [1.47, 7.0, 3.01], "La16": [10.25, 1.43, 3.74], "La17": [2.16, 3.23, 2.82], "La18": [11.55, 4.87, 5.81], "La19": [10.76, 5.69, 9.64], "La20": [4.25, 1.31, 0.36], "O21": [10.88, 0.65, 8.97], "O22": [4.08, 5.13, 6.31], "O23": [7.31, 6.53, 4.74], "O24": [6.81, 0.7, 6.95], "O25": [5.44, 3.45, 7.21], "O26": [1.79, 9.44, 9.43], "O27": [8.17, 0.42, 9.76], "O28": [4.92, 9.63, 2.39], "O29": [12.78, 0.76, 2.72], "O30": [6.42, 9.97, 10.61], "O32": [0.95, 2.08, 7.14], "O34": [10.93, 5.09, 3.49], "O37": [7.59, 7.52, 7.24], "O38": [10.15, 10.69, 2.89], "O39": [4.42, 4.48, 3.75], "O40": [3.05, 10.5, 7.54], "O41": [1.96, 0.86, 5.07], "O42": [12.26, 2.66, 4.93], "O44": [1.54, 5.24, 1.41], "O45": [1.7, 2.36, 0.34], "O46": [6.42, 0.94, 1.55], "O47": [2.54, 8.56, 1.7], "O48": [3.67, 1.5, 3.07], "O49": [1.22, 4.72, 7.94], "O51": [2.02, 5.01, 4.48], "O52": [11.58, 6.93, 7.84], "O54": [7.2, 5.24, 11.01], "O55": [7.99, 8.89, 2.97], "O56": [11.12, 1.97, 1.16], "O57": [8.81, 2.19, 5.35], "O58": [3.43, 2.92, 6.42], "O60": [4.6, 0.51, 5.31], "O61": [8.99, 9.93, -0.06], "O62": [8.72, 2.3, 1.9], "O63": [9.57, 6.34, 5.94], "O64": [9.06, 7.63, 9.59], "O65": [5.53, 0.55, 9.87], "O66": [7.28, 3.5, 9.08], "O67": [2.08, 6.69, 10.81], "O70": [0.19, 9.62, 6.53], "O71": [3.09, 1.65, 9.65], "O72": [0.6, 7.41, 5.19], "O73": [5.59, 5.62, 8.72], "O75": [9.68, 9.19, 4.84], "O76": [3.72, 6.97, 4.4], "O77": [2.66, 10.55, 3.37], "O78": [0.68, 2.68, 9.6], "O79": [5.83, 5.76, 1.87], "O80": [6.27, 9.78, 5.53], "O81": [2.57, 4.2, 10.54], "O82": [3.09, 10.84, 0.72], "O84": [7.56, 4.92, 6.95], "O85": [8.47, 6.01, 1.55], "O86": [11.73, 8.14, 2.82], "O87": [8.21, -0.18, 4.03], "Si91": [0.65, 1.7, 5.58], "Si92": [2.92, 9.1, 8.32], "Si94": [6.46, 4.47, 8.03], "Si96": [0.68, 8.07, 6.66], "Si97": [6.81, -0.43, 9.8], "Si98": [7.95, 6.32, 6.2], "Si99": [3.38, 9.9, 2.0], "Si100": [8.88, 10.06, 3.7], "Si103": [0.47, 1.33, 0.89], "Si104": [1.63, 5.28, 11.43], "Si105": [10.01, 8.63, 10.49], "Si106": [0.41, 3.32, 8.1], "Si107": [3.56, 5.43, 4.76], "Si108": [6.92, 10.64, 6.69], "Si109": [3.38, 0.5, 4.28], "Si110": [2.1, 2.65, 10.37], "C111": [4.12, 3.86, 6.91]}}, {"charge": "+2", "unpaired_electrons": 0, "carriers": "on or beside the defect", "lowest_of_the_charges_tried_at_fermi_levels": "above 2.61 eV and below 3.54 eV", "formation_energy_in_r2scan_ev": -1.55, "correction_included_in_hse06_ev": 0.36, "bonds_of_the_added_C": "O at 1.25, O at 1.27, Si at 1.87 Å", "other_minima": [{"uncorrected_energy_over_this_in_hse06_ev": 0.53, "unpaired_electrons": 0}], "unpaired_electrons_tried_in_either_method": [0, 2], "starts": {"HSE06": 3, "r²SCAN": 44}, "largest_force_ev_per_angstrom": 0.035, "relaxed_positions_of_atoms_that_moved_over_0.15_angstrom": {"La2": [6.64, 1.53, 4.7], "La3": [6.91, 10.14, 1.23], "La4": [5.69, 8.13, 4.15], "La5": [9.87, 0.53, -0.6], "La6": [0.92, 9.19, -0.03], "La7": [9.22, 1.46, 7.59], "La8": [9.56, 7.07, 3.5], "La9": [0.92, -0.26, 8.73], "La11": [0.0, 10.29, 3.91], "La12": [3.27, 5.83, 8.47], "La13": [4.45, 0.86, 7.73], "La14": [1.44, 7.0, 2.94], "La16": [10.2, 1.45, 3.77], "La17": [2.17, 3.28, 2.84], "La18": [11.57, 4.91, 5.8], "La20": [4.26, 1.33, 0.39], "O21": [10.9, 0.6, 8.94], "O22": [3.98, 5.6, 6.3], "O23": [7.32, 6.56, 4.73], "O24": [6.78, 0.64, 6.96], "O25": [4.1, 3.39, 8.01], "O26": [1.75, 9.39, 9.43], "O27": [8.18, 0.45, 9.76], "O28": [4.89, 9.66, 2.4], "O29": [12.76, 0.78, 2.76], "O30": [6.39, 10.06, 10.67], "O31": [9.41, 3.91, 10.72], "O32": [1.06, 2.16, 7.1], "O34": [10.96, 5.13, 3.47], "O37": [7.62, 7.54, 7.24], "O38": [10.11, 10.72, 2.91], "O39": [4.36, 4.56, 3.79], "O40": [3.01, 10.45, 7.55], "O41": [1.97, 0.93, 5.07], "O42": [12.24, 2.68, 4.93], "O44": [1.55, 5.2, 1.38], "O45": [1.67, 2.36, 0.38], "O46": [6.43, 1.0, 1.61], "O47": [2.53, 8.57, 1.63], "O48": [3.69, 1.51, 3.09], "O49": [1.11, 4.76, 7.99], "O51": [1.97, 5.07, 4.49], "O52": [11.58, 6.94, 7.79], "O53": [6.45, 3.38, 2.72], "O54": [7.17, 5.26, 11.07], "O55": [7.97, 8.89, 2.99], "O56": [11.08, 1.94, 1.16], "O57": [8.79, 2.18, 5.37], "O58": [5.29, 2.87, 6.25], "O60": [4.54, 0.38, 5.31], "O61": [8.96, 9.91, -0.05], "O62": [8.71, 2.38, 1.99], "O63": [9.58, 6.35, 5.91], "O64": [9.05, 7.63, 9.58], "O65": [5.54, 0.61, 9.86], "O66": [7.32, 3.57, 9.1], "O67": [2.05, 6.65, 10.79], "O69": [2.16, 7.93, 7.29], "O70": [0.19, 9.66, 6.52], "O71": [2.95, 1.42, 9.71], "O72": [0.57, 7.48, 5.13], "O73": [5.71, 5.75, 8.79], "O75": [9.68, 9.2, 4.85], "O76": [3.6, 7.06, 4.1], "O77": [2.58, 10.55, 3.32], "O78": [0.65, 2.64, 9.58], "O79": [5.81, 5.82, 1.92], "O80": [6.23, 9.69, 5.6], "O81": [2.58, 4.12, 10.51], "O82": [3.1, 10.87, 0.7], "O83": [12.05, 4.67, 11.36], "O84": [7.57, 4.94, 6.92], "O85": [8.46, 6.03, 1.59], "O86": [11.72, 8.2, 2.77], "O87": [8.17, -0.19, 4.08], "O88": [11.38, 0.42, 5.78], "O89": [6.67, 7.88, 0.48], "Si91": [0.65, 1.74, 5.57], "Si92": [2.9, 9.04, 8.32], "Si93": [7.17, 2.43, 1.57], "Si94": [6.5, 4.57, 8.06], "Si97": [6.81, -0.38, 9.83], "Si98": [7.96, 6.35, 6.19], "Si99": [3.36, 9.9, 1.97], "Si100": [8.85, 10.06, 3.73], "Si101": [5.19, 4.39, 2.39], "Si102": [7.01, 6.38, 0.92], "Si103": [0.44, 1.33, 0.93], "Si104": [1.66, 5.22, 11.38], "Si105": [9.99, 8.6, 10.51], "Si106": [0.4, 3.32, 8.09], "Si107": [3.5, 5.6, 4.79], "Si108": [6.9, 10.6, 6.71], "Si109": [3.36, 0.47, 4.27], "Si110": [2.07, 2.57, 10.37], "C111": [5.14, 3.54, 7.29]}}, {"charge": "+1", "unpaired_electrons": 1, "carriers": "on or beside the defect", "formation_energy_in_r2scan_ev": 1.94, "correction_included_in_hse06_ev": 0.05, "bonds_of_the_added_C": "O at 1.32, O at 1.34, Si at 1.80 Å", "atoms_with_most_spin": [{"atom": "C111", "spin": 0.5}, {"atom": "O58", "spin": 0.13, "from_the_added_atom_angstrom": 1.3, "bonds": "C at 1.32, La at 2.31, La at 2.57 Å"}, {"atom": "O25", "spin": 0.13, "from_the_added_atom_angstrom": 1.3, "bonds": "C at 1.34, La at 2.46, La at 2.46 Å"}], "unpaired_electrons_tried_in_either_method": [1], "starts": {"HSE06": 2, "r²SCAN": 32}, "largest_force_ev_per_angstrom": 0.013, "relaxed_positions_of_atoms_that_moved_over_0.15_angstrom": {"La2": [6.58, 1.6, 4.76], "La3": [6.88, 10.13, 1.24], "La4": [5.66, 8.13, 4.21], "La5": [9.87, 0.52, -0.59], "La6": [0.93, 9.19, -0.06], "La7": [9.17, 1.49, 7.64], "La8": [9.52, 7.07, 3.53], "La9": [0.94, -0.25, 8.73], "La11": [-0.02, 10.29, 3.9], "La12": [3.31, 5.77, 8.35], "La13": [4.45, 1.03, 7.73], "La14": [1.36, 6.99, 2.91], "La16": [10.16, 1.45, 3.81], "La18": [11.56, 4.92, 5.82], "La20": [4.25, 1.32, 0.37], "O21": [10.89, 0.61, 8.96], "O22": [4.03, 5.81, 6.19], "O23": [7.3, 6.55, 4.75], "O24": [6.78, 0.64, 7.0], "O25": [3.94, 3.43, 7.89], "O26": [1.76, 9.39, 9.41], "O27": [8.17, 0.42, 9.82], "O28": [4.86, 9.63, 2.42], "O29": [12.75, 0.77, 2.77], "O30": [6.35, 10.02, 10.69], "O31": [9.46, 3.91, 10.76], "O32": [1.03, 2.16, 7.11], "O34": [10.96, 5.16, 3.48], "O37": [7.61, 7.5, 7.26], "O38": [10.07, 10.72, 2.92], "O39": [4.32, 4.58, 3.74], "O40": [3.02, 10.51, 7.57], "O41": [1.99, 0.98, 5.06], "O42": [12.22, 2.7, 4.94], "O44": [1.52, 5.17, 1.38], "O45": [1.64, 2.38, 0.4], "O46": [6.45, 1.0, 1.57], "O47": [2.46, 8.59, 1.65], "O48": [3.71, 1.5, 3.09], "O49": [1.08, 4.77, 7.98], "O51": [1.96, 5.09, 4.5], "O52": [11.58, 6.96, 7.79], "O53": [6.42, 3.36, 2.72], "O54": [7.23, 5.28, 11.06], "O55": [7.93, 8.9, 3.03], "O56": [11.06, 1.93, 1.17], "O57": [8.8, 2.2, 5.43], "O58": [5.24, 2.88, 6.14], "O60": [4.55, 0.33, 5.31], "O61": [8.95, 9.9, -0.04], "O62": [8.7, 2.41, 2.03], "O63": [9.56, 6.32, 5.94], "O64": [9.05, 7.63, 9.59], "O65": [5.53, 0.58, 9.88], "O66": [7.41, 3.56, 9.11], "O67": [2.05, 6.67, 10.84], "O70": [0.17, 9.68, 6.52], "O71": [2.96, 1.43, 9.77], "O72": [0.55, 7.5, 5.13], "O73": [5.72, 5.67, 8.83], "O75": [9.65, 9.2, 4.87], "O76": [3.56, 7.08, 3.95], "O77": [2.56, 10.57, 3.33], "O78": [0.66, 2.65, 9.59], "O79": [5.81, 5.8, 1.89], "O80": [6.25, 9.68, 5.63], "O81": [2.58, 4.13, 10.52], "O82": [3.1, 10.86, 0.71], "O83": [12.05, 4.69, 11.35], "O84": [7.54, 4.89, 6.92], "O85": [8.46, 6.03, 1.61], "O86": [11.65, 8.2, 2.78], "O87": [8.15, -0.17, 4.13], "O89": [6.67, 7.88, 0.5], "Si91": [0.65, 1.75, 5.57], "Si92": [2.92, 9.07, 8.29], "Si93": [7.17, 2.43, 1.58], "Si94": [6.46, 4.46, 8.07], "Si98": [7.93, 6.3, 6.22], "Si99": [3.33, 9.9, 1.99], "Si100": [8.81, 10.07, 3.76], "Si101": [5.17, 4.38, 2.36], "Si102": [7.03, 6.38, 0.92], "Si103": [0.43, 1.33, 0.95], "Si104": [1.66, 5.23, 11.39], "Si105": [9.99, 8.59, 10.52], "Si106": [0.38, 3.32, 8.1], "Si107": [3.49, 5.66, 4.72], "Si108": [6.9, 10.61, 6.73], "Si109": [3.36, 0.48, 4.28], "Si110": [2.07, 2.59, 10.4], "C111": [5.15, 3.49, 7.3]}}, {"charge": "0", "unpaired_electrons": 0, "carriers": "on or beside the defect", "formation_energy_in_r2scan_ev": 4.44, "bonds_of_the_added_C": "O at 1.25, Si at 1.89, Si at 1.92 Å", "other_minima": [{"uncorrected_energy_over_this_in_hse06_ev": 1.3, "unpaired_electrons": 0}], "unpaired_electrons_tried_in_either_method": [0, 2], "starts": {"HSE06": 3, "r²SCAN": 30}, "largest_force_ev_per_angstrom": 0.013, "relaxed_positions_of_atoms_that_moved_over_0.15_angstrom": {"La2": [6.85, 2.09, 5.14], "La5": [9.86, 0.44, -0.33], "La18": [10.6, 4.45, 5.61], "O31": [9.43, 3.78, 10.8], "O32": [0.43, 3.1, 6.47], "O37": [7.48, 7.62, 7.18], "O41": [2.3, 1.04, 6.79], "O42": [12.11, 2.54, 4.27], "O48": [3.86, 1.6, 3.18], "O49": [1.01, 5.16, 8.11], "O57": [9.21, 2.69, 5.39], "O60": [4.87, 0.88, 5.53], "O74": [10.67, 3.68, 8.22], "O78": [0.96, 2.72, 9.06], "O80": [6.13, 9.91, 5.76], "O81": [2.51, 4.24, 10.65], "Si91": [0.45, 1.97, 5.3], "Si106": [0.3, 3.73, 7.97], "Si110": [2.5, 2.98, 9.59], "C111": [2.19, 1.28, 5.58]}}, {"charge": "−1", "unpaired_electrons": 1, "carriers": "on or beside the defect", "lowest_of_the_charges_tried_at_fermi_levels": "above 3.54 eV and below 3.76 eV", "formation_energy_in_r2scan_ev": 6.49, "correction_included_in_hse06_ev": 0.05, "bonds_of_the_added_C": "O at 1.35, Si at 1.83, Si at 1.87, La at 3.28 Å", "atoms_with_most_spin": [{"atom": "C111", "spin": 0.57}, {"atom": "O41", "spin": 0.23, "from_the_added_atom_angstrom": 1.4, "bonds": "C at 1.35, La at 2.55, La at 2.56 Å"}], "unpaired_electrons_tried_in_either_method": [1, 3], "starts": {"HSE06": 1, "r²SCAN": 29}, "largest_force_ev_per_angstrom": 0.014, "relaxed_positions_of_atoms_that_moved_over_0.15_angstrom": {"La7": [9.4, 1.37, 7.91], "La9": [1.04, -0.18, 8.89], "O32": [0.67, 3.38, 6.41], "O40": [3.22, 10.49, 7.94], "O41": [2.19, 0.97, 6.91], "O42": [12.06, 2.53, 4.32], "O48": [3.79, 1.53, 3.22], "O49": [1.02, 5.25, 8.26], "O57": [9.05, 2.84, 5.17], "O60": [4.76, 0.87, 5.56], "O74": [10.72, 3.69, 8.14], "O78": [0.95, 2.76, 9.02], "O81": [2.49, 4.19, 10.7], "O88": [11.13, 0.88, 6.1], "Si91": [0.45, 2.07, 5.44], "Si106": [0.37, 3.82, 7.94], "C111": [2.03, 1.16, 5.58]}}, {"charge": "−2", "unpaired_electrons": 0, "carriers": "on or beside the defect", "formation_energy_in_r2scan_ev": 9.71, "correction_included_in_hse06_ev": 0.36, "bonds_of_the_added_C": "O at 1.48, Si at 1.78, Si at 1.82, La at 2.91 Å", "unpaired_electrons_tried_in_either_method": [0, 2], "starts": {"HSE06": 2, "r²SCAN": 30}, "largest_force_ev_per_angstrom": 0.016, "relaxed_positions_of_atoms_that_moved_over_0.15_angstrom": {"La9": [1.04, -0.15, 8.81], "La11": [0.4, 10.17, 4.04], "La13": [4.42, 1.17, 7.91], "O32": [0.74, 3.42, 6.4], "O40": [3.25, 10.46, 7.94], "O41": [2.1, 0.91, 6.96], "O42": [12.02, 2.56, 4.35], "O48": [3.76, 1.48, 3.2], "O49": [1.03, 5.27, 8.28], "O57": [8.99, 2.89, 5.04], "O60": [4.7, 0.9, 5.56], "O74": [10.74, 3.71, 8.12], "O77": [3.0, 10.65, 3.77], "O78": [0.93, 2.79, 9.03], "O81": [2.48, 4.19, 10.72], "O88": [11.05, 1.07, 6.2], "Si91": [0.47, 2.07, 5.47], "Si106": [0.38, 3.84, 7.92], "Si109": [3.44, 0.69, 4.57], "C111": [1.9, 1.01, 5.5]}}, {"charge": "−3", "unpaired_electrons": 1, "carriers": "on or beside the defect", "formation_energy_in_r2scan_ev": 12.33, "correction_included_in_hse06_ev": 0.68, "bonds_of_the_added_C": "Si at 1.76, Si at 1.79, La at 2.66, La at 2.76 Å", "atoms_with_most_spin": [{"atom": "C111", "spin": 0.74}], "unpaired_electrons_tried_in_either_method": [1], "starts": {"HSE06": 1, "r²SCAN": 26}, "largest_force_ev_per_angstrom": 0.033, "relaxed_positions_of_atoms_that_moved_over_0.15_angstrom": {"La2": [6.77, 2.1, 5.18], "La7": [9.43, 1.38, 7.85], "La10": [10.54, 4.05, 1.57], "La11": [0.36, 10.17, 4.02], "La13": [4.36, 1.17, 7.92], "La16": [10.25, 1.2, 3.84], "La17": [2.1, 3.15, 3.04], "La18": [10.74, 4.36, 5.48], "O22": [4.17, 6.02, 5.96], "O25": [5.94, 3.29, 7.02], "O28": [4.85, 9.14, 2.39], "O31": [9.54, 3.81, 10.86], "O32": [0.81, 3.24, 6.41], "O34": [10.78, 5.51, 3.4], "O39": [4.44, 4.47, 3.8], "O40": [3.19, 10.48, 7.96], "O41": [1.81, 1.03, 7.31], "O42": [11.6, 2.99, 3.82], "O48": [4.0, 1.53, 3.01], "O49": [1.06, 5.27, 8.16], "O51": [2.02, 5.08, 4.5], "O53": [6.41, 3.24, 2.71], "O56": [11.14, 1.67, 1.3], "O57": [9.12, 2.72, 5.46], "O60": [4.6, 1.12, 5.54], "O62": [8.76, 2.38, 2.09], "O66": [7.55, 3.48, 9.1], "O74": [10.79, 3.69, 8.06], "O75": [9.78, 9.67, 4.58], "O77": [3.34, 10.66, 3.75], "O78": [0.9, 2.9, 9.15], "O82": [3.23, 10.7, 0.93], "O85": [8.43, 6.17, 1.55], "O86": [11.5, 8.21, 2.65], "O88": [11.33, 0.79, 6.24], "O90": [7.3, 2.71, 11.72], "Si91": [0.9, 1.59, 6.09], "Si93": [7.24, 2.32, 1.6], "Si95": [7.96, 3.76, 10.67], "Si99": [3.41, 9.87, 2.3], "Si106": [0.43, 3.82, 7.89], "C111": [1.86, 1.09, 4.71]}}, {"charge": "−4", "unpaired_electrons": 0, "carriers": "on or beside the defect", "lowest_of_the_charges_tried_at_fermi_levels": "above 3.76 eV", "formation_energy_in_r2scan_ev": 15.16, "correction_included_in_hse06_ev": 1.41, "bonds_of_the_added_C": "Si at 1.75, Si at 1.80, La at 2.53, La at 2.65, La at 3.20 Å", "unpaired_electrons_tried_in_either_method": [0], "starts": {"HSE06": 1, "r²SCAN": 21}, "largest_force_ev_per_angstrom": 0.012, "relaxed_positions_of_atoms_that_moved_over_0.15_angstrom": {"La7": [9.44, 1.42, 8.02], "La8": [9.49, 7.38, 3.24], "La10": [10.55, 3.97, 1.64], "La11": [0.54, 10.15, 3.99], "La13": [4.32, 1.14, 7.95], "La16": [10.51, 1.12, 4.11], "La17": [2.08, 3.1, 3.08], "La18": [10.61, 4.38, 5.52], "O21": [10.87, 0.79, 9.56], "O28": [4.88, 9.27, 2.52], "O29": [12.35, -0.68, 2.55], "O32": [0.9, 3.27, 6.43], "O34": [10.69, 5.47, 3.4], "O35": [10.5, 9.62, 9.28], "O38": [8.91, 10.89, 2.26], "O40": [3.21, 10.45, 7.96], "O41": [1.88, 1.06, 7.39], "O42": [11.52, 3.05, 3.89], "O49": [1.07, 5.31, 8.19], "O56": [11.23, 1.54, 1.59], "O57": [9.11, 2.67, 5.44], "O74": [10.82, 3.71, 8.05], "O75": [9.84, 9.79, 4.51], "O77": [3.13, 10.66, 3.78], "O78": [0.91, 2.92, 9.15], "O82": [3.28, 10.69, 0.96], "O83": [11.98, 4.76, 11.38], "O85": [8.44, 6.21, 1.49], "O88": [11.35, 0.87, 6.52], "Si91": [0.98, 1.59, 6.13], "Si99": [3.41, 9.88, 2.33], "Si103": [0.49, 0.81, 1.16], "Si106": [0.46, 3.85, 7.88], "Si109": [3.39, 0.76, 4.41], "C111": [1.63, 1.12, 4.58]}}]}